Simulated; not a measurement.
{"formula": "Na2PbPuS4", "space_group": "P2/m", "property": "altermagnetism and spin splitting", "method": {"name": "r²SCAN", "program": "dft", "known_error": "Its classing of a given order agreed with a second analysis for all 137 antiferromagnets in our tests, so it is as sure as the calculated order and structure."}, "notes": ["The values leave out spin–orbit coupling.", "The remaining notes are on the crystal's structure and ground state.", "A partly filled 5f shell has several states in r²SCAN, and a calculation can end in one that is up to 0.1 eV per atom above the lowest, with another gap and another ranking of the magnetic orders.", "The moments on plutonium are the spins alone, without the orbital moment, which opposes the spin and is usually as large or larger. The real moments on plutonium, and their order, may be quite different, or they may vanish. With five 5f electrons plutonium's real moment is about 1 μB at most, and with six it is zero, so a larger spin here doesn't mean a larger real moment.", "r²SCAN puts the filled 5f levels of plutonium too high and the empty ones too low, so the real gap may be much wider than r²SCAN's.", "r²SCAN can choose the wrong magnetic order, or give one to a crystal that really has none."], "values": {"is_altermagnet": false, "largest_spin_moment_within_a_sphere_μB": 4.1}, "structure": {"cell": {"a": 6.971, "b": 4.098, "c": 7.187, "beta": 109.56}, "sites": [["Na", "1a", 0, 0, 0], ["Na", "1f", 0, 0.5, 0.5], ["Pb", "1e", 0.5, 0.5, 0], ["Pu", "1g", 0.5, 0, 0.5], ["S", "2m", 0.266, 0, 0.7272], ["S", "2n", 0.2714, 0.5, 0.2752]], "relaxed_in": "r²SCAN", "starting_structure": "a calculated one from the Alexandria database"}, "ground_state": {"method": "r²SCAN", "program": "dft", "energy_above_hull_meV_per_atom": 20, "magnetic_order": "antiferromagnetic"}, "notes_on_the_results": {"notes": ["In the calculated order, spins are parallel out to 6.97 Å, and opposed in all of the Pu–Pu pairs at 7.19 Å and in none at 8.09 Å. The real crystal's pattern can be another.", "It isn't an altermagnet, since a translation takes one spin's atoms to the other's, which makes the two spins' bands the same at every k-point. None of the orders that were searched is one."]}}